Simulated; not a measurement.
{"step": "Mo(acac)3* → Mo(acac)2* + acac*", "covered_by": "Al*, 25 in the cell, or 14.3 a nm²", "abbreviations": {"acac": "acetylacetonate, C5H7O2"}, "face": "Mo(110)", "about": "Part of a network of reactions for the thermal atomic layer deposition of Mo on itself. The slab was cut from the crystal at rev-vdW-DF2's lattice (a = 3.149 Å), and is 6.7 Å thick, with its lowest 50% of atoms held. In rev-vdW-DF2's tests of this slab with Cl, CO and an adatom, a finer k-mesh than the energies' moved an energy of adsorption by up to 0.03 eV (1.5%), a wider cell (where the site was the same) by 0.02 eV (0.8%), and more held layers by 0.02 eV (0.9%), where the percentages are of those energies' mean size. ", "method": "Plane-wave PAW DFT in our DFT code. rev-vdW-DF2 made the structures and vibrations, from starts that learned potentials proposed, and r²SCAN+rVV10, optB88-vdW and RPBE are single points on those structures. optB88-vdW is close kin to rev-vdW-DF2, so their agreement shows little. RPBE has no dispersion, so it binds large fragments too weakly, to the slab and to each other. A star marks what is adsorbed. Energies are electronic, with no zero-point energy unless they say so. PET-MAD ran with D3 dispersion. The slab is Mo100, with its lowest 50 atoms held, in a cell of 1.75 nm² by 32.5 Å, with a dipole correction. Its k-mesh is 2×2 shifted for structures and 3×3 for energies, which are extrapolated from a Gaussian smearing of 0.2 eV. Each energy had a search for lower electronic states. rev-vdW-DF2's also tested for a magnet, and the other methods have spin only where it found one. In a bond or a structure the slab's atoms are marked (s) and the layer's (l), and z is from the slab's highest atom under the layer alone. Atoms count as bonded within 1.22 times the sum of their covalent radii plus 0.1 Å, and hollows of different stacking aren't told apart. Wavenumbers are with the slab held still, so by the reduced mass the stretch of a bond to one of its atoms is too low, by up to about half where that atom is much the lighter. The layer is held still too, so the stretch of a heavy atom's bond to one of its light atoms can be several times too low. The layer serves as the surface. Its atoms stay near their places in the lowest arrangement found in which all touch the slab, and none of the slab's moves by over about 1.8 Å. Each energy is taken against that layer alone. Whatever the equation names is added to the whole layer. Whether such a layer would form, or last at a process's temperature, isn't tested here. Each reactant and product is at its lowest found, in a cell of its own with the whole layer. But Mo(acac)3* was sought by landing the free molecule, so a lower form may lie behind a barrier. A path may pass through such a form, and the values still count from the given one.", "the_layer_alone_in_rev-vdW-DF2": {"copies_by_their_bonds": {"Al to 3 Mo": 25}, "contacts_of_bonding_length_between_copies": {"Al–Al": 75}}, "search": "The learned potential PET-MAD began 64 scans, and refined the lowest. Another search began from a low pose of Mo(acac)3* that DFT had relaxed, and DFT also tried pulling that apart. DFT tried only the lowest few paths, and a lower one may exist. Moves between sites are taken to be faster than the step.", "known_errors": ["Against 15 barriers of small molecules on Ru, Rh, Ir and NiAl, derived from measurements (three are those of functionals that match molecular beams, one of them RPBE), the mean absolute error was 0.41 eV (46% of the mean size) in rev-vdW-DF2, 0.50 (55%) in r²SCAN+rVV10, 0.35 (39%) in optB88-vdW and 0.16 (18%) in RPBE. On average rev-vdW-DF2 put the 7 from the gas 0.56 eV (77%) too low, the 5 splittings on the surface 0.29 eV (31%) too low and the 3 recombinations 0.28 eV (22%) too high. In rev-vdW-DF2, 29 differences between them of over 0.2 eV (0.87 on average) were 58% off, and 86% had the right sign. So rev-vdW-DF2 missed our pass mark (0.2 eV and 25%, with differences under 50% off and 85% right in sign). RPBE met it. Trends between faces are barely tested. No measured case had a halogen, a precursor or a large ligand, or was on Mo or a silicide.", "In all 26 whole reactions that were checked against tabulated enthalpies (of metal halides, carbonyls and RuO₄), all four methods put the way from the gaseous precursor to the film too far uphill, by a mean 1.6 to 1.9 eV a molecule (47% to 57% of the mean size). Their spread doesn't show this error, and how it's shared among the steps is unknown.", "That check is of clean faces. Among spectators only two values were checked, water's binding among O on Ru and CO's barrier to burning among O on Rh (with 0.44 of a layer, against the measured 0.5), and the mean absolute error was 0.18 eV (20% of the mean size) in rev-vdW-DF2, 0.33 (37%) in r²SCAN+rVV10, 0.18 (21%) in optB88-vdW and 0.27 (30%) in RPBE. These are too few for a pass.", "A lower arrangement may exist. A fragment that is no step's reactant has seldom had such a start.", "Of 161 random states and tops on covered faces, a search twice as long from another seed found one lower by over 0.1 eV for 29 (18%), by 1.12 eV at most, and only a higher one for 25. It found one for 1 of the 2 that had none.", "In 14 random cases with no spin in the narrower cells, VASP's r²SCAN+rVV10 gave the saddles' heights over their two ends within 0.008 eV of this program's on average (1.0% of their mean size), and 0.04 eV at worst."], "outcome": "On the lowest proposed path DFT couldn't converge this step's saddle, so the barrier is only an estimate, which may be too high or too low. The top is no stationary point: DFT relaxed it with its reacting coordinates held where PET-MAD's path was highest, and with springs on any other bond within the adsorbate that was about to part. Its distances from the slab were held too, as a first relaxation slid away from that point or was otherwise unsound. ", "top_above_the_reactants_eV": {"clean": {"rev-vdW-DF2": 1.02, "r²SCAN+rVV10": 1.27, "optB88-vdW": 0.94, "RPBE": 1.58}}, "top_above_the_free_molecule_eV": {"clean": {"rev-vdW-DF2": -5.81, "r²SCAN+rVV10": -6.01, "optB88-vdW": -5.56, "RPBE": -0.41}}, "in_rev-vdW-DF2": {"apart": {"Mo(acac)3*": "C to 1 Al (×2); O to 1 Al"}, "at_the_top": {"bonds_to_the_slab_Å": "none, and the nearest contact is 2.79 Å", "own_bonds_Å": {"C2–C6": 1.5, "Mo1–O7": 2.02, "C6–O7": 1.29, "C6–C8": 1.4, "C8–C10": 1.4, "C10–C11": 1.5, "Mo1–O15": 2.04, "C10–O15": 1.29, "C16–C20": 1.5, "Mo1–O21": 2.07, "C20–O21": 1.31, "C20–C22": 1.4, "C22–C24": 1.41, "C24–C25": 1.5, "Mo1–O29": 2.08, "C24–O29": 1.29, "C30–C34": 1.5, "Mo1–O35": 2.03, "C34–O35": 1.3, "C34–C36": 1.4, "C36–C38": 1.4, "C38–C39": 1.5, "Mo1–O43": 2.03, "C38–O43": 1.29}, "bader_charge_e": -0.19, "bader_charges_e": {"Mo1": 2.12, "C2": 0.03, "C6": 0.72, "O7": -1.12, "C8": -0.05, "C10": 0.73, "C11": 0.02, "O15": -1.13, "C16": -0.0, "C20": 0.67, "O21": -1.17, "C22": -0.08, "C24": 0.72, "C25": 0.01, "O29": -1.14, "C30": 0.0, "C34": 0.7, "O35": -1.14, "C36": -0.07, "C38": 0.71, "C39": 0.01, "O43": -1.14}, "work_function_eV": {"the_layer_alone": 4.58, "with_it": 3.37}, "moment_of_the_cell_μB": 2.55, "wavenumbers_cm-1": "17 22 29 37 43 47 58 67 83 96 107 114 120 128 129 133 151 154 166 175 178 184 189 192 197 206 212 216 237 242 244 267 277 291 302 319 399 401 416 421 438 446 489 497 526 536 554 574 598 611 636 639 648 659 762 767 770 906 916 919 923 933 943 966 977 993 995 995 999 1002 1003 1005 1008 1016 1022 1156 1162 1175 1256 1268 1279 1323 1333 1334 1338 1341 1344 1350 1354 1377 1384 1392 1401 1405 1405 1410 1417 1419 1420 1423 1424 1440 1445 1462 1488 1494 1497 1514 2910 2910 2926 2931 2947 2950 2970 2976 2977 2985 2999 3002 3025 3027 3030 3030 3045 3045 3083 3090 3115"}}, "notes": ["Mo(acac)3* is bound differently on the clean face (Mo to 4 Mo; H to 1 Mo (×3); C to 2 Mo; O to 1 Mo (×5); C to 1 Mo (×5); C to 3 Mo (×2)), so the two faces' values are of unlike states.", "Mo(acac)3* is taken as it lands from the gas, with no full bond from its Mo to the slab. A form with one may be much lower, and may be the one in which it lands on another face.", "The two faces' tops are bound in unlike ways, so their difference includes a change of path.", "In RPBE the reactant lies above the free molecule at this structure, so barriers and rates from that state mean little there."], "run_times": ["a search for a fragment's layers with the learned potential PET-MAD (129 atoms): 884 s on 16 vCPUs (AMD EPYC).", "anneals by molecular dynamics, and relaxations with a learned potential, and not DFT (125 atoms): 42 s on one shared H100.", "relaxations with a learned potential, and not DFT (125 atoms): 1 s on one shared H100.", "rev-vdW-DF2 relaxation of a slab in our DFT code (125 atoms): 83 s on 16 vCPUs (AMD EPYC).", "rev-vdW-DF2 single point on a slab in our DFT code, with a search for lower electronic states, 2 runs (125 atoms): 103 to 883 s each on 16 vCPUs (Intel Xeon).", "a search for a fragment's poses with the learned potential PET-MAD (168 atoms): 1,853 s on 16 vCPUs (Intel Xeon).", "a search for a step's saddles with the learned potential PET-MAD, 2 runs (168 atoms): 3,246 to 10,589 s each on 16 vCPUs (AMD EPYC 9755, Intel Xeon).", "a run of our DFT code that needed more memory, 3 runs (125 to 168 atoms): 541 to 1,753 s each on 16 vCPUs (AMD EPYC, Intel Xeon).", "rev-vdW-DF2 search for a saddle and its ends in our DFT code, with the learned potential PET-MAD choosing the steps, 2 runs (168 atoms): 10,005 to 28,317 s each on 32 vCPUs (AMD EPYC, Intel Xeon).", "rev-vdW-DF2 single point on a slab in our DFT code, with a search for lower electronic states, 2 runs (125 to 168 atoms): 393 to 602 s each on 32 vCPUs (AMD EPYC).", "r²SCAN+rVV10 single point on a slab in our DFT code, with a search for lower electronic states (125 atoms): 1,083 s on 16 vCPUs (Intel Xeon).", "optB88-vdW single point on a slab in our DFT code, with a search for lower electronic states (125 atoms): 191 s on 16 vCPUs (Intel Xeon).", "RPBE single point on a slab in our DFT code, with a search for lower electronic states (125 atoms): 181 s on 16 vCPUs (AMD EPYC).", "rev-vdW-DF2 relaxation of a held top in our DFT code, with the learned potential PET-MAD choosing the steps (168 atoms): 1,596 s on 16 vCPUs (Intel Xeon).", "r²SCAN+rVV10 single point on a slab in our DFT code, with a search for lower electronic states (168 atoms): 633 s on 32 vCPUs (Intel Xeon).", "optB88-vdW single point on a slab in our DFT code, with a search for lower electronic states (168 atoms): 344 s on 32 vCPUs (AMD EPYC).", "RPBE single point on a slab in our DFT code, with a search for lower electronic states (168 atoms): 236 s on 32 vCPUs (AMD EPYC).", "rev-vdW-DF2 force constants of an adsorbate by finite differences in our DFT code, 8 runs (168 atoms): 4,011 to 12,398 s each on 16 vCPUs (Intel Xeon)."]}